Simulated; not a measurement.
{"film": "Rh", "face": "Rh(111)", "precursor": "RhCl3", "co_reactants": ["H2O"], "about": "A calculated cycle of thermal atomic layer deposition (ALD), in growth on one face of the film itself, so it says nothing of nucleation on another material. Its values are calculated, and use a measurement only where they say so. The precursor and the process may never have been tried, and volatility wasn't calculated. * marks an adsorbed species, (g) a gas and (s) a solid. Formulas show which atoms are joined, and no multiple bonds.", "caveat": "In rev-vdW-DF2's tests of this slab with Cl, CO and an adatom, a finer k-mesh than the energies' moved an energy of adsorption by up to 0.01 eV (0.6%), a wider cell (where the site was the same) by 0.04 eV (2.1%), and more held layers by 0.06 eV (3.0%), where the percentages are of those energies' mean size. The clean slab has no moment in rev-vdW-DF2, but r²SCAN+rVV10 has a magnetic state that is 3 meV an atom lower, which isn't used.", "series": ["Thermal ALD on Rh(111) with H2O, in which the metal's precursor changes", "Thermal ALD on Rh(111) from RhCl3, in which the co-reactant changes", "Thermal ALD from RhCl3 and H2O, in which the film or its face changes"], "conditions": "RhCl3 at 10 Pa for 2 s, then H2O at 100 Pa for 10 s, each followed by 5 s in vacuum. Single RhCl3 units are in equilibrium with larger molecules, which are taken to land as such units with no barrier.", "method": {"slab": "The slab was cut from the crystal at rev-vdW-DF2's lattice (a = 3.811 Å), and is 6.6 Å thick, with its lowest 50% of atoms held.", "dft": "Plane-wave PAW DFT in our DFT code. Each adsorbed fragment and each step was calculated alone on a slab about 11 to 14 Å wide. Learned potentials proposed poses and paths, and rev-vdW-DF2 gave the structures and the adsorbates' harmonic vibrations. r²SCAN+rVV10, optB88-vdW and RPBE are single points on those. optB88-vdW is close kin to rev-vdW-DF2, so their agreement shows little. RPBE has no dispersion, and can leave a molecule unbound on those structures, which acts as a false barrier to its landing, so its kinetics means little for bulky precursors.", "network": "The steps were listed by rule: the loss of each ligand, the scissions of small fragments, chosen transfers of H and of ligands, and the ways to volatile products. A step outside that list may be faster. A metal complex or silane that any of our cycles doses is taken only in the pose in which it lands, even where a step makes it on the face. Some have a form that is lower by 0.2 to about 2 eV, so such a step can be far too slow.", "rates": "Harmonic transition-state theory, on the adsorbates' own modes less a saddle's lowest, with those under 50 cm⁻¹ raised to that, and ideal gases with their full entropy. There's no tunnelling, and equivalent paths count once. Diffusion and a molecule's landing in its adsorbed state are assumed to have no barrier. An atom joins or leaves a solid, with no barrier, as a bare adatom. On a flat face a lone one usually lies well above the solid, so the last ligand may leave more easily at a real step or island. A metal atom can also do so with one of the face's O, as at a kink, and in a further run with one halogen. Either can give etching, which may or may not be real. Where DFT's layers of a compound film's own elements, or of Al or Zn, gather into islands, atoms also pass straight between those and the solids, which can speed etching as well as growth, though a step's values are a lone adatom's. Other atoms first have to leave theirs.", "simulation": "Our own mean-field rate equations, with 15 sites a nm² and nothing fitted to measurements, ran from the clean face for up to 100 cycles. Residues can go on building up for thousands, so even a growth that isn't marked as still changing may later fall, or stop. By-products never return, one with a metal, Si or B but no C or H leaves no faster than its vapour pressure in that functional allows (where it isn't also a reactant, and the calculated solids and 100 Pa of O2 can make it up; RPBE's is often many powers of ten above the others', and can give false etching), and the face keeps its structure. In a cycle, residues stay on top and block the face, and a solid that their chemical potentials favour is only noted. The precursor was also run by itself, on the steps that all its cycles on this face share, and once more with its metal's carbides, nitrides, oxides and phosphides free to grow and one atomic layer of the film within reach. Any carbon of its own can also become graphite, with no barrier, in a third such run, and in no other. In those three its own O, and its N except on a nitride, are crowded as its other fragments are. No other solid has a surface of its own, so the model can miss the growth of an oxide that ends a real window. The cycles ended sooner only where they repeated exactly, or were very slow to integrate. Any others are marked as still changing if their deposit varied by over 5% plus 0.005 atoms a nm² in the last 30, unless they swing. A swing's mean can depend on the time steps. Bare foreign adatoms that are under 1e-20 a site name no solid, unless the face also holds islands of them, or bare carbon chains.", "crowding": "A fragment's binding weakens as in DFT's layers of it, or of one with the same two or more atoms other than H, and steeply beyond the densest, which a small cell can make too sharp for a large ligand. Any other, and NH3, is raised by the layer's spreading pressure times its van der Waals footprint, and if it's volatile by at most its binding. Any attraction in DFT's layers is left out, unless single atoms gather into islands. A gas with a calculated vapour pressure counts as volatile above 1e-4 Pa, a sharp switch that can itself start or stop the growth. Only this cycle's own layers lend their curves, so another cycle on this face may crowd the same fragment differently. A molecule that may lie on top of the layer takes almost no room, so one that evaporates slowly can pile up past a layer. A metal complex's saddle is raised as its reactants are, and any other by the mean of its two sides. There are no hydrogen bonds between unlike species, so NH3 and H2O are hindered too much. In 5678 of our rev-vdW-DF2 calculations of a fragment or a saddle in a layer of another, made after this rule was chosen, the mean rise was 0.52 eV, and 0.80 eV by this rule, whose mean error was 0.50 eV (77% of the rises' mean size). 40% of those layers were of O, CO, Cl or F, and 75% on pure metals. A full layer can jam, since a step's products need their whole size in it, which can give a false lack of growth. Growth can be very sensitive to those sizes: making one residue 7% smaller cut one cycle's a hundredfold, and giving fragments that differ only in H their own sizes, in place of one, moved some onsets by over 200 K, in several functionals alike. The model also assumes that H crowds only H, that bare metal atoms crowd only each other, that a co-reactant's own O, N, halogen, Si, B, Al or Zn species crowd only each other (but for O beside a halide or oxide precursor), and that all the rest crowd each other. In DFT's layers those groups do crowd each other. The assumption stands in for a real layer's defects and for reactions on top of it, so the groups' amounts can add up to more than a real face holds. One further run has a single group."}, "checks_against_measurements": ["This model missed our pass mark against published processes (70% of each outcome right, and temperatures within 50 K, better than guessing their median and 75% in order). So did an earlier version, whose cases guided its changes. It ran at its own doses, on flat faces, and is fitted to no case, but wasn't built blind to any. Growth counted, self-limited or not, at any temperature that the paper tried, unless one foreign solid stayed favoured. The figures are rev-vdW-DF2's. Its new cases are too few for a pass. Of 6 processes that grew the metal, it grew it in 3, but all of those are just old cases with one more dose. In 6 that grew an oxide or a nitride, it grew no metal, but nothing else either. For 7 precursors, its temperatures of decomposition were a mean 219 K from the published ones (42% of the absolute temperature; +162 K with its sign), or 120 K (23%; +40 K) if their carbon can become graphite, against 85 K for guessing their median. Many of the published ones are only upper bounds, and one is disputed. On the old cases, which are no test of the changes, it grew the metal in 19 of the 24 that did (RPBE in 4, and rev-vdW-DF2 in 2 if every adsorbate crowds every other), and wrongly in 3 of the 11 that didn't. It was off by 78 K (16%; +58 K) in 18 lowest reported temperatures of growth, against 47 K for guessing, and by 267 K (50%; +255 K) in 8 of decomposition, or 126 K (24%; +37 K) with graphite, against 86 K. Temperatures outside 50 to 650 °C count as those ends, and without graphite 9 of the 15 precursors didn't decompose below 650 °C. Most of the processes that grew the metal burn the ligands of Ru, Rh or Ir, and none confirms the model's growth from a chloride, or of a silicide or an aluminide.", "Against the tabulated enthalpies of 26 whole reactions of 12 precursors (halides, carbonyls and RuO₄), for each molecule of precursor, the mean absolute error was 1.57 eV (47% of the mean size) in rev-vdW-DF2, 1.59 (47%) in r²SCAN+rVV10, 1.94 (57%) in optB88-vdW and 1.76 (52%) in RPBE. Every one was too far uphill in every method, so the methods' spread doesn't show this error. VASP repeated three of them in all but RPBE, and was a further 0.05 to 0.36 eV uphill (2% to 13% of the error). In rev-vdW-DF2, 93 differences between them of over 0.3 eV (5.1 on average) were 15% off, and 95% had the right sign. So rev-vdW-DF2 missed our pass mark (0.5 eV and 15%). For 3 that burn two precursors' ligands, the mean absolute error was 5.53 eV (8.9% of the mean size) in rev-vdW-DF2, 4.46 (7.1%) in r²SCAN+rVV10, 5.67 (9.1%) in optB88-vdW and 4.88 (7.8%) in RPBE. So rev-vdW-DF2 missed our pass mark (the same).", "Against 15 barriers of small molecules on Ru, Rh, Ir and NiAl, derived from measurements (three are those of functionals that match molecular beams, one of them RPBE), the mean absolute error was 0.41 eV (46% of the mean size) in rev-vdW-DF2, 0.50 (55%) in r²SCAN+rVV10, 0.35 (39%) in optB88-vdW and 0.16 (18%) in RPBE. On average rev-vdW-DF2 put the 7 from the gas 0.56 eV (77%) too low, the 5 splittings on the surface 0.29 eV (31%) too low and the 3 recombinations 0.28 eV (22%) too high. In rev-vdW-DF2, 29 differences between them of over 0.2 eV (0.87 on average) were 58% off, and 86% had the right sign. So rev-vdW-DF2 missed our pass mark (0.2 eV and 25%, with differences under 50% off and 85% right in sign). RPBE met it. Trends between faces are barely tested. No measured case had a halogen, a precursor or a large ligand, or was on Mo or a silicide.", "Against 9 binding energies of H, O and small molecules on Ru, Rh and Ir, derived from measurements, the mean absolute error was 0.33 eV (29% of the mean size) in rev-vdW-DF2, 0.49 (43%) in r²SCAN+rVV10, 0.33 (29%) in optB88-vdW and 0.29 (25%) in RPBE. In rev-vdW-DF2, all of them were too strong. RPBE's error is mostly that of NH₃ and two alkanes, which it binds too weakly or not at all. In rev-vdW-DF2, 7 differences between them of over 0.2 eV (0.61 on average) were 25% off, and 100% had the right sign. So rev-vdW-DF2 missed our pass mark (0.2 eV and 25%, with differences under 50% off and 85% right in sign). Trends between faces are barely tested. No measured case had a halogen, a precursor or a large ligand, or was on Mo or a compound."], "this_network": {"fragments": 13, "steps": {"with a saddle": 8, "with no saddle on their lowest proposed path": 2, "with an estimated top": 4, "dropped, since a fragment of theirs falls apart by itself": 1}, "layers": 4}, "how_steps_are_given": "Each functional's list is the reaction energy and the barrier (electronic, in eV), and log10 of the rate constant per second at 200, 300 and 400 °C. All are for the bare face, and count from reactants that lie apart, so crowding changes them. A rate is the constant times each reactant's coverage, and a landing's is for one site at its dose's pressure. The bonds and the prefactor are rev-vdW-DF2's, and the prefactor goes with the electronic barrier at 300 °C. The lists of fastest steps rank only scissions, chosen transfers and desorption, and not additions or most other reverse steps, which may be faster.", "cycle": {"simulation": "rev-vdW-DF2's at 225 °C", "outcome": "unlimited growth, with solid RhO2 favoured", "its last cycle's balance for each Rh atom, to two figures, without traces but with side reactions, which an endless supply of gas can make huge": "[RhCl3]2(g) + 0.22 H2O(g) → Rh(s) + 1.1 RhCl3(g) + 1.3 Cl2(g) + 0.44 HCl(g)", "doubt": "For its gases to leave at 225 °C, the model's crowding has to weaken their binding: Cl2's by at least 2.6 eV and RhCl3's by at least 3.0 eV. On a real face they may stay, or react in another way.", "route": "One closed route along that cycle's net flows, for one unit of Rh. Others run beside it, so its net reaction needn't be the balance. On balance this route takes up no H2O.", "net": {"reaction": "1/2 [RhCl3]2(g) → Rh(s) + 3/2 Cl2(g)", "electronic energy, and free energy at 200, 300 and 400 °C with each gas at 1 bar, in eV": {"rev-vdW-DF2": [0.88, 0.34, 0.24, 0.14], "r²SCAN+rVV10": [1.26, 0.71, 0.61, 0.51], "optB88-vdW": [1.01, 0.47, 0.37, 0.27], "RPBE": [1.12, 0.58, 0.48, 0.37]}, "agreement": "The functionals agree on the sign at 300 °C, where they differ by up to 0.37 eV, or 87% of its mean size.", "by_other_methods": {"about": "Enthalpy at 298 K, partly from measurement. The gases and the solid's free atoms are in each method, in Gaussians, with rev-vdW-DF2's vibrations. The atoms condense by their elements' measured enthalpies of sublimation (CRC Handbook, 2000), and a compound forms from its elements in rev-vdW-DF2. It has no spin–orbit coupling, whose lowering of a heavy atom would put deposition further downhill. No rate or simulation uses it. Against the tabulated enthalpies of 12 reductions of gaseous halides and oxides by H₂, the mean absolute error was 0.46 eV (20% of the mean size) in ωB97M-V, 0.55 (23%) in ωB97M(2) and 0.35 (15%) in CCSD(T). So ωB97M-V missed our pass mark (0.5 eV and 15%). On the 26 reactions by which the slabs' methods were checked, the mean absolute error was 0.72 eV (21% of the mean size) in ωB97M-V, 0.85 (25%) in ωB97M(2) and 0.32 (9.4%) in CCSD(T). On the 3 that burn ligands, the mean absolute error was 1.68 eV (2.7% of the mean size) in ωB97M-V, 1.68 (2.7%) in ωB97M(2) and 0.32 (2.1%) in CCSD(T) (on the 1 that gave a value). No scored case had Rh or Ir.", "enthalpy_at_25_°C_eV": {"CCSD(T)": 0.45, "ωB97M-V": 0.31, "ωB97M(2)": 0.72}}}, "doses": [{"dose": "RhCl3", "sum": "1/2 [RhCl3]2(g) → Rh(s) + 3/2 Cl2(g)", "steps": [{"step": "[RhCl3]2(g) → 2 RhCl3*", "times": "1/2", "rev-vdW-DF2": [-7.93, 0.0, 3.6, 3.5, 3.3], "r²SCAN+rVV10": [-8.68, 0.0, 3.6, 3.5, 3.4], "optB88-vdW": [-7.87, 0.0, 3.6, 3.5, 3.3], "RPBE": [-4.94, 0.0, 2.7, 0.6, -0.9]}, {"step": "RhCl3* → RhCl2* + Cl*, with no saddle by assumption", "note": "Many starts of RhCl3* fell apart as they relaxed on the learned potential PET-MAD, so the simulation lets it split and rejoin with no saddle, beside any path that has one. DFT didn't test that.", "reaction_energy_eV": {"rev-vdW-DF2": -0.32, "r²SCAN+rVV10": -0.42, "optB88-vdW": -0.25, "RPBE": -0.26}}, {"step": "RhCl2* → RhCl* + Cl*", "rev-vdW-DF2": [0.17, 0.32, 9.2, 9.8, 10.2], "r²SCAN+rVV10": [0.16, 0.32, 9.2, 9.8, 10.2], "optB88-vdW": [0.18, 0.31, 9.3, 9.9, 10.3], "RPBE": [0.17, 0.29, 9.5, 10.1, 10.5], "bonds_at_the_saddle": "Rh–Cl 3.07 Å", "log10_prefactor": 12.6}, {"step": "RhCl* → Rh* + Cl*", "rev-vdW-DF2": [-0.02, 0.23, 10.1, 10.5, 10.8], "r²SCAN+rVV10": [-0.03, 0.24, 10.0, 10.4, 10.8], "optB88-vdW": [0.03, 0.26, 9.7, 10.2, 10.6], "RPBE": [0.07, 0.32, 9.2, 9.7, 10.2], "bonds_at_the_saddle": "Rh–Cl 2.86 Å", "log10_prefactor": 12.5}, {"step": "2 Cl* → Cl2(g)", "times": "3/2", "note": "No minimum was found for Cl2*, whose pieces stand for it.", "rev-vdW-DF2": [4.38, 4.38, -30.0, -22.0, -16.4], "r²SCAN+rVV10": [5.01, 5.01, -36.7, -27.6, -21.2], "optB88-vdW": [4.31, 4.31, -29.2, -21.4, -15.9], "RPBE": [3.31, 3.31, -18.7, -12.7, -8.5], "log10_prefactor": 16.4}, {"step": "Rh* → Rh(s)", "reaction_energy_eV": {"rev-vdW-DF2": -1.55, "r²SCAN+rVV10": -1.62, "optB88-vdW": -1.47, "RPBE": -1.36}}]}]}, "competing_reactions": {"fastest_steps_of_each_reactant_and_ligand": {"RhCl3*": [{"step": "RhCl3* → RhCl2* + Cl*, with no saddle by assumption", "values": "as above"}, {"step": "RhCl3* → RhCl2* + Cl*", "rev-vdW-DF2": [-0.32, 0.36, 7.6, 8.3, 8.8], "r²SCAN+rVV10": [-0.42, 0.28, 8.5, 9.1, 9.4], "optB88-vdW": [-0.25, 0.37, 7.6, 8.2, 8.7], "RPBE": [-0.26, 0.42, 7.0, 7.8, 8.4], "bonds_at_the_saddle": "Rh–Cl 2.40 Å", "log10_prefactor": 11.5}, {"step": "RhCl3* + H* → RhCl2* + HCl*", "note": "Its top isn't a converged saddle, but is held where a learned potential's was.", "rev-vdW-DF2": [1.2, 1.29, -0.1, 2.4, 4.1], "r²SCAN+rVV10": [1.31, 1.43, -1.6, 1.1, 3.1], "optB88-vdW": [1.18, 1.23, 0.6, 2.9, 4.6], "RPBE": [1.02, 1.02, 3.2, 5.1, 6.5], "log10_prefactor": 13.7}, {"step": "RhCl3* → RhCl3(g)", "rev-vdW-DF2": [4.92, 4.92, -34.0, -25.0, -18.8], "r²SCAN+rVV10": [5.32, 5.32, -38.2, -28.5, -21.7], "optB88-vdW": [4.88, 4.88, -33.6, -24.7, -18.5], "RPBE": [3.1, 3.1, -14.5, -9.0, -5.1], "log10_prefactor": 18.2}], "H2O*": [{"step": "H2O* → H2O(g)", "rev-vdW-DF2": [0.5, 0.5, 10.1, 10.8, 11.3], "r²SCAN+rVV10": [0.64, 0.64, 8.6, 9.6, 10.2], "optB88-vdW": [0.51, 0.51, 10.0, 10.7, 11.2], "RPBE": [0.08, 0.08, 13.0, 13.1, 13.1], "log10_prefactor": 15.2}, {"step": "H2O* + O* → 2 OH*", "rev-vdW-DF2": [0.26, 0.37, 8.8, 9.2, 9.6], "r²SCAN+rVV10": [0.11, 0.37, 8.7, 9.2, 9.5], "optB88-vdW": [0.26, 0.38, 8.7, 9.2, 9.5], "RPBE": [0.53, 0.53, 6.8, 7.7, 8.5], "bonds_at_the_saddle": "O–H 1.32 Å, H–O 1.14 Å", "log10_prefactor": 12.5}, {"step": "H2O* → OH* + H*", "rev-vdW-DF2": [-0.03, 0.92, 4.4, 5.8, 6.7], "r²SCAN+rVV10": [-0.17, 0.97, 3.9, 5.4, 6.4], "optB88-vdW": [0.01, 0.95, 4.1, 5.5, 6.5], "RPBE": [0.24, 1.01, 3.5, 5.0, 6.1], "bonds_at_the_saddle": "O–H 1.53 Å", "log10_prefactor": 13.9}]}, "the_precursor_alone": {"about": "One dose and purge of the precursor on the clean face at 400 °C, in rev-vdW-DF2's simulation.", "gases_given_off_less_taken_up_per_nm2": {"Cl2(g)": 120, "[RhCl3]2(g)": -34, "RhCl3(g)": -18, "Cl(g)": 0.0066}, "left_on_each_nm2": {"Cl*": 7.1}, "doubt": "For its gases to leave at 400 °C, the model's crowding has to weaken their binding: Cl2's by at least 2.1 eV. On a real face they may stay, or react in another way.", "one_of_its_routes": "[RhCl3]2(g) → 2 Rh(s) + 3 Cl2(g)", "steps": [{"step": "[RhCl3]2(g) → 2 RhCl3*", "values": "as above"}, {"step": "RhCl3* → RhCl2* + Cl*, with no saddle by assumption", "times": "2", "values": "as above"}, {"step": "RhCl2* → RhCl* + Cl*", "times": "2", "values": "as above"}, {"step": "RhCl* → Rh* + Cl*", "times": "2", "values": "as above"}, {"step": "2 Cl* → Cl2(g)", "times": "3", "values": "as above"}, {"step": "Rh* → Rh(s)", "times": "2", "values": "as above"}]}, "by_thermodynamics": {"about": "Each reactant's most favourable overall reaction by itself or with the film, whatever its rate, among the calculated solids and this network's gases, by rev-vdW-DF2's free energy at 300 °C.", "RhCl3": "none", "H2O": "none"}, "decomposition_in_the_gas": {"method": "Single points in Gaussian bases in our DFT code, on PBE0-D3(BJ) structures, for the single steps that a search with the learned potential OrbMol-v2 found likeliest. Saddles have transition-state theory's rates, and bonds that break without one a ceiling, from rejoining at every collision. The rates are for 10 Pa of the vapour in 100 Pa of N2, and are forward ones alone, so less is lost where the products rejoin. Surfaces, chains and routes of several steps aren't counted, and can be far faster. Against 5 measured rates of silanes' and aluminium alkyls' eliminations at high pressure, the rates were off by a mean factor of 18.1 in ωB97M-V, 19.8 in PBE0-D3(BJ) and 86.0 in r²SCAN-D4. As free-energy barriers, in ωB97M-V, 8 differences between them of over 0.2 eV (0.68 on average) were 29% off, and 100% had the right sign. So ωB97M-V missed our pass mark (tenfold, with differences under 50% off and 85% right in sign). No transition metal's rate was checked, nor the slowing at low pressure. These rates aren't in the simulation.", "RhCl3": {"fastest_at_400_°C": "RhCl3 → RhCl2 + Cl", "doubts": ["These are the rates of the route through single RhCl3 alone, and neither the vapour's rate nor a ceiling on it: at 300 °C it's mostly oligomers, which may decompose far faster by themselves.", "Some of these results are doubtful; see the notes after them."], "log10 of the calculated channels' forward rate per second at 200, 300 and 400 °C": {"ωB97M-V": [-12.2, -7.0, -3.5], "PBE0-D3(BJ)": [-12.3, -7.2, -3.6], "r²SCAN-D4": [-15.4, -9.7, -5.8], "ωB97M(2)": [-15.4, -9.7, -5.7], "CCSD(T)": [-13.5, -8.1, -4.4]}, "notes_on_the_results": {"doubts": ["The splitting of Rh2Cl6 isn't counted as decomposition. In ωB97M-V, under 0.1% of the formula units in 10 Pa are single RhCl3 at 100 °C, and 17.1% at 400 °C. The total lacks their reactions with each other, and the oligomers' own channels.", "The fastest channel, RhCl3 → RhCl2 + Cl, needs a change of spin, so its real rate may be lower by many powers of ten."]}}, "H2O": {"fastest_at_400_°C": "H2O → OH + H", "log10 of a ceiling on the calculated channels' forward rate per second at 200, 300 and 400 °C": {"ωB97M-V": [-45.4, -36.0, -29.4], "PBE0-D3(BJ)": [-44.1, -35.0, -28.5], "r²SCAN-D4": [-44.1, -34.9, -28.5], "ωB97M(2)": [-45.7, -36.3, -29.6], "CCSD(T)": [-45.7, -36.3, -29.6]}}}}, "simulated_growth": {"about": "Simulated every 25 °C. Growth is the metal's atoms a nm² in the last cycle, and counts from 0.15. It's unlimited, as in chemical vapour deposition, if it's over 30 or if a dose of the precursor by itself still deposits over a quarter as much after 200 to 1,900 s of it, on the shared steps, which lack any traps or routes that this cycle's add. That deposit may then still be changing, by tenfold or more. What one reactant deposits otherwise is named at about that share, and etching is a net loss of the metal. Such rates assume an endless supply of gas. Self-limited growth needn't be saturated, since the cycle may clear the residues that stop a reactant by itself. A window is where growth is self-limited, the metal's share of the deposit is within 9 at.% of the film's, the precursor doesn't go on depositing with its residues, and no foreign solid is named. One is named only if it's favoured at the end of every dose (in unlimited growth, of the precursor's), among the elements and the incomplete set of compounds, nearly all binary, that were calculated. The face also has to hold over one atom a nm² of each of its foreign elements, even if only in whole ligands, so a solid may be favoured within a window too. Of several, the one that gains most for each of its atoms is named, though another may be more stable. All four functionals put every checked deposition from a halide, a carbonyl or RuO4 too far uphill, by about half of its enthalpy's mean size, so a lack of growth, or etching, may be false even where they agree.", "doubt": "In rev-vdW-DF2, if it is as volatile as RhI3, RhCl3's dose is over 10,000 times its vapour pressure at 50 to 575 °C, so it would probably just condense there. The model doesn't let it, so any growth there may be false. ", "rev-vdW-DF2": {"outcomes": {"50 to 200 °C": "no growth of Rh", "225 °C": "unlimited growth, with solid RhO2 favoured", "250 to 300 °C": "no growth of Rh, with solid RhO2 favoured", "325 to 500 °C": "unlimited growth, with solid RhO2 favoured", "525 to 650 °C": "unlimited growth"}, "°C": [100, 150, 200, 250, 300, 350, 400], "Rh in a cycle": [0, 0, 0.038, 0, 0.075, 2.8, 39], "Rh from the precursor alone": [0, 0, 0.014, 0.25, 1.9, 11, 83], "still_changing_in_the_last_cycle": "250 °C", "earlier_cycles_that_did_grow_where_the_last_doesn't,_if_ten_or_more": {"250 °C": 54, "275 °C": 13, "300 °C": 10}, "at_200_°C_where_the_cycles_give_no_growth": {"left_on_each_nm2": {"RhCl3*": 3.1, "Cl*": 0.17, "O*": 0.086}, "most_limiting_step": "RhCl* → Rh* + Cl*, in the dose and purge of H2O. Its barrier on the bare face is 0.23 eV. Made ten times faster both ways, it raises the growth a few cycles later from 0.038 to 0.077, the most of 6 tried that pile up no residue. Over the last 20 of 200 more cycles the mean growth is 0.075 with that haste, and 0.037 without. It makes a bare adatom, which real growth may not need."}}, "r²SCAN+rVV10": {"outcomes": {"50 to 225 °C": "no growth of Rh", "250 to 300 °C": "no growth of Rh, with solid Rh2O3 favoured", "325 °C": "no growth of Rh, with solid RhO2 favoured", "350 °C": "no growth of Rh, with solid Rh2O3 favoured", "375 to 600 °C": "unlimited growth, with solid Rh2O3 favoured", "625 to 650 °C": "unlimited growth"}, "°C": [100, 150, 200, 250, 300, 350, 400], "Rh in a cycle": [0, 0, 0, 0.038, 0.011, 0.074, 1.2], "Rh from the precursor alone": [0, 0, 0, 0.013, 0.33, 1.6, 4.5], "still_changing_in_the_last_cycle": "275 °C", "earlier_cycles_that_did_grow_where_the_last_doesn't,_if_ten_or_more": {"275 °C": 87, "300 °C": 24}, "at_350_°C_where_the_cycles_give_no_growth": {"left_on_each_nm2": {"O*": 12}, "most_limiting_step": "2 Cl* → Cl2(g), in the dose and purge of RhCl3. Its barrier on the bare face is 5.01 eV. Made ten times faster both ways, it raises the growth a few cycles later from 0.073 to 0.17, the most of 8 tried that pile up no residue. Over the last 20 of 200 more cycles the mean growth is 0.2 with that haste, and 0.059 without."}}, "optB88-vdW": {"outcomes": {"50 to 200 °C": "no growth of Rh", "225 to 300 °C": "no growth of Rh, with solid RhO2 favoured", "325 to 500 °C": "unlimited growth, with solid RhO2 favoured", "525 to 650 °C": "unlimited growth"}, "°C": [100, 150, 200, 250, 300, 350, 400], "Rh in a cycle": [0, 0, 0.021, 0, 0.085, 2.2, 27], "Rh from the precursor alone": [0, 0, 0.0075, 0.18, 1.3, 8.2, 54], "still_changing_in_the_last_cycle": "250 °C", "earlier_cycles_that_did_grow_where_the_last_doesn't,_if_ten_or_more": {"250 °C": 50, "275 °C": 12}, "at_300_°C_where_the_cycles_give_no_growth": {"left_on_each_nm2": {"O*": 9.5}, "most_limiting_step": "2 Cl* → Cl2(g), in the dose and purge of RhCl3. Its barrier on the bare face is 4.31 eV. Made ten times faster both ways, it raises the growth a few cycles later from 0.085 to 0.21, the most of 8 tried that pile up no residue. Over the last 20 of 200 more cycles the mean growth is 0.23 with that haste, and 0.085 without."}}, "RPBE": {"outcomes": {"50 to 125 °C": "no growth of Rh", "150 to 650 °C": "unlimited growth"}, "°C": [100, 150, 200, 250, 300, 350, 400], "Rh in a cycle": [0.0098, 0.83, 2.0, 5.4, 32, 18, 230], "Rh from the precursor alone": [0.0055, 0.41, 2.0, 5.4, 40, 230, 960], "still_changing_in_the_last_cycle": "300 °C", "at_125_°C_where_the_cycles_give_no_growth": {"left_on_each_nm2": {"Cl*": 2.7, "RhCl3*": 1.8}, "most_limiting_step": "2 Cl* → Cl2(g), in the dose and purge of RhCl3. Its barrier on the bare face is 3.31 eV. Made ten times faster both ways, it raises the growth a few cycles later from 0.14 to 0.34, the most of 4 tried that pile up no residue. Over the last 20 of 200 more cycles the mean growth is 0.34 with that haste, and 0.14 without."}}, "rev-vdW-DF2, if every adsorbate crowds every other": {"50 to 200 °C": "no growth of Rh", "225 °C": "unlimited growth", "250 to 300 °C": "no growth of Rh, with solid RhO2 favoured", "325 to 500 °C": "unlimited growth, with solid RhO2 favoured", "525 to 650 °C": "unlimited growth"}, "rev-vdW-DF2, if a metal atom can join or leave the film with one halogen, as at a kink": {"50 to 200 °C": "no growth of Rh", "225 °C": "unlimited growth, with solid RhO2 favoured", "250 to 300 °C": "no growth of Rh, with solid RhO2 favoured", "325 to 500 °C": "unlimited growth, with solid RhO2 favoured", "525 to 650 °C": "unlimited growth"}}, "one_simulated_cycle": {"about": "Cycle 100 of rev-vdW-DF2's simulation at 225 °C, on each nm². Only the largest amounts are given.", "doses": [{"dose": "RhCl3", "gases_given_off_less_taken_up": {"Cl2(g)": 0.21, "[RhCl3]2(g)": -0.17, "RhCl3(g)": 0.14}, "left_after_its_purge": {"RhCl3*": 2.4, "O*": 2.2, "Cl*": 0.23}}, {"dose": "H2O", "gases_given_off_less_taken_up": {"HCl(g)": 0.072, "RhCl3(g)": 0.043, "H2O(g)": -0.036}, "left_after_its_purge": {"O*": 2.3, "RhCl3*": 2.2, "Cl*": 0.45}}], "atoms_still_piling_up_in_each_cycle": {"O": 0.036}}, "simulated_window_up_to_400_°C": {"rev-vdW-DF2": "none", "r²SCAN+rVV10": "none", "optB88-vdW": "none", "RPBE": "none", "agreement": "No functional has one.", "rev-vdW-DF2, if every adsorbate crowds every other": "none", "rev-vdW-DF2, if a metal atom can join or leave the film with one halogen, as at a kink": "none"}}